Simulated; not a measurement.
{"formula": "W2MoSe4S2", "space_group": "P3m1", "property": "Pockels effect", "method": {"name": "r²SCAN perturbation theory for χ⁽²⁾, the Raman tensors and the Born charges, and r²SCAN+rVV10 finite displacements for the vibrations at Γ, in a clamped cell at 0 K and at low optical frequency", "program": "The DFT code, with our own scripts for combining those by Veithen, Gonze and Ghosez's formula", "known_error": "In our tests on three crystals whose gaps in r²SCAN are under 1.5 eV, CdSe's r was 0.9 times the measured one, GaAs's 1.4 times, and CuCl's had the wrong sign."}, "notes": ["r is in Voigt's notation, with x along a and z along c. Symmetry gives the entries that aren't listed, and all change sign in the inverted crystal.", "Each largest value is over all polarisations of the light and directions of the field. The field's sense, which isn't given, is the one that makes r positive, and its parts' signs follow that.", "A field E changes the refractive index n by −n³rE/2.", "The values leave out spin–orbit coupling.", "The remaining notes are on the crystal's structure and ground state.", "With spin–orbit coupling a gap in r²SCAN+rVV10 is usually too narrow, so it needn't be nearer the real one than the gap without."], "caution": "The crystal's structure or ground state is in some doubt; see the notes after the results.", "values": {"largest_r_pm_per_V": 0.87, "largest_n3r_pm_per_V": 10.8, "largest_n3r_over_the_permittivity_along_the_field_pm_per_V": 2.01, "of_the_largest_r": {"light_polarised": "along c", "field": "along c", "electrons_part_pm_per_V": 0.87, "ions_part_pm_per_V": 0.0, "clamped_permittivity_along_the_field": 5.38, "vibrations_that_give_most": [{"frequency_cm-1": 419, "part_pm_per_V": -0.02, "kinetic_energy": "100% on S"}, {"frequency_cm-1": 359, "part_pm_per_V": 0.01, "kinetic_energy": "62% on Mo and 38% on Se"}, {"frequency_cm-1": 246, "part_pm_per_V": 0.01, "kinetic_energy": "100% on Se"}]}, "r_pm_per_V": {"r33": 0.87, "r22": 0.15, "r51": -0.13, "r13": -0.04}, "electrons_parts_pm_per_V": {"r33": 0.87, "r22": 0.12, "r51": -0.1, "r13": -0.04}, "ions_parts_pm_per_V": {"r33": 0.0, "r22": 0.03, "r51": -0.03, "r13": 0.0}, "refractive_indices_for_light_polarised": {"across c": 3.767, "along c": 2.316}}, "structure": {"cell": {"a": 3.254, "c": 19.984}, "sites": [["W", "1a", 0, 0, 0], ["W", "1b", "1/3", "2/3", 0.32], ["Mo", "1a", 0, 0, 0.6505], ["Se", "1a", 0, 0, 0.2358], ["Se", "1a", 0, 0, 0.4042], ["Se", "1b", "1/3", "2/3", 0.5667], ["Se", "1b", "1/3", "2/3", 0.7344], ["S", "1b", "1/3", "2/3", 0.0768], ["S", "1b", "1/3", "2/3", 0.9232]], "relaxed_in": "r²SCAN+rVV10", "starting_structure": "a calculated one from the Alexandria database"}, "ground_state": {"method": "r²SCAN+rVV10", "program": "dft", "energy_above_hull_meV_per_atom": 21, "magnetic_order": "none"}, "notes_on_the_results": {"notes": ["The electrons' response keeps r²SCAN's own gap, which is about 1.2 eV on its k-mesh, though a mesh can miss the band edges. The cell is clamped, as above its acoustic resonances, so the part that a piezoelectric strain adds is left out.", "The product n³r is largest for about the same light and field as r.", "The ratio of n³r to the clamped permittivity along the field is largest for about the same light and field as r.", "The remaining notes are on the crystal's structure and ground state.", "In a separate calculation of its elastic constants at 0 K, a strain lowered the structure's energy, so it came out mechanically unstable. These values are for it undistorted.", "At its size, the gap in r²SCAN+rVV10 is typically 20 to 40% too narrow, by our tests, and can be under half the real one."]}, "run_times": {"this_property": ["r²SCAN DFPT Raman tensors and χ⁽²⁾ with their ground state (9 atoms, 98 k-points, 588-point k-mesh for the density and further k-points of its own for the field's response): 5.4 min on 16 vCPUs (Intel Xeon).", "r²SCAN+rVV10 finite-difference Γ-point phonons with their ground state (9 atoms, 144 k-points): 76 s on 16 vCPUs (AMD EPYC).", "r²SCAN DFPT permittivity and Born charges with their ground state (9 atoms, 144 k-points, further k-points of its own for the field's response): 29 s on 16 vCPUs (AMD EPYC).", "Together these used 1.9 vCPU-hours."]}}